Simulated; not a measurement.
{"title": "The resistivity that dilute Ru adds to Al3Ti", "method": "Plane-wave PAW DFT in our DFT code, at 570 eV with a Fermi–Dirac smearing of 0.1 eV. In a small cell of 64 sites, r²SCAN relaxed each defect from one or more shaken starts with no symmetry, and the lowest end was searched for lower electronic and magnetic states in each functional but LAK, which is run without spin, and only where r²SCAN finds no moment. A moment that gains under 0.01 eV is dropped. That form, and up to two within 0.2 eV of it, were then relaxed with their symmetry held in a large cell of 256 sites at the crystal's own lattice, which chose between them. The resistivity is that of a lone defect in the infinite metal, to all orders in the large cell's self-consistent potential (on 4×4×4 k-points), and is averaged over its equivalent sites and orientations. One at.% is one defect for each 100 of the crystal's atoms. PBEsol, RPBE and LAK take the same structure, scaled to their own volume of the crystal. It's the cold, dilute limit, with no phonons, clusters or Kondo effect, and with no spin–orbit coupling unless that is named.", "our tests": "In our r²SCAN tests on about ten symmetric defects in six good metals, a denser mesh or a smearing of 0.04 eV changed the resistivity by at most 2%, and a cell of half the size by at most 4% (or 5% for one very weak scatterer). On 28 impurities' places, about twice as many fresh starts of the same kinds found nothing lower by more than about 0.01 eV, but other kinds of start often did. The functionals' spread is no bound on the error. Where H, B, C, N, O, F, P, S, Cl or Ar stands for a host atom, it was also searched from farther off that site. That found a lower form or pair at about one site in five, as their records say. Other guests had that search only in a few roomy hosts. About 600 of the searched sites also had a wider search in VASP, which led to a still lower form or pair at about 4% of them, so some of the rest probably have one too.", "lab check": "This method passed its lab check on elemental metals. The main method differed from the measured residual resistivities of 67 solutes and vacancies, in 12 elemental metals, by 30% on average, where our limit for passing is 35%. The 6 vacancies were off by a factor of 1.6 on average (5 too high), and the 12 solutes in cobalt by a factor of 1.6 on average (11 too low). The worst was a magnetic solute, too low by a factor of 4.9 in r²SCAN, but within a quarter in three other functionals. The main method differed from 6 less certain values, among them Ru's only two, by a factor of 2.3 on average. We found no measurement for Rh, Ir or a compound.", "host": {"formula": "Al3Ti", "structure": "D022", "space group": "I4/mmm (139)", "a, b and c in r²SCAN, Å": [3.827, 3.827, 8.556]}, "defects": [{"defect": "Ru on the Ti site", "the added resistivity in the dilute limit, in µΩ·cm per at.%, as a mean over directions": {"r²SCAN": 33.3, "PBEsol": 33.2, "RPBE": 33.7, "LAK": 33.6}, "the methods' range, as % of their mean": 1, "that resistivity along each axis, in r²SCAN": {"a": 30.6, "c": 38.6}, "that resistivity from the small cell, in r²SCAN": {"relaxed": 34.3, "with the host's atoms left on their sites": 34.1}, "the relaxed defect, in r²SCAN": {"nearest atoms' distances from it, Å (and those of their sites in the perfect crystal)": ["4 Al at 2.66 (2.71)", "8 Al at 2.87 (2.87)"], "largest move of a host atom, Å": 0.05, "swelling of the crystal at a fixed number of sites, Å³, from the stress": -7.4, "Bader charge, e": -2.61, "host atoms' median Bader charges, e": {"Ti": 0.9}}, "search": {"starts": 1}}, {"defect": "Ru on the Al site 2b", "the added resistivity in the dilute limit, in µΩ·cm per at.%, as a mean over directions": {"r²SCAN": 31.9, "PBEsol": 31.8, "RPBE": 32.5, "LAK": 31.9}, "the methods' range, as % of their mean": 2, "that resistivity along each axis, in r²SCAN": {"a": 25.1, "c": 45.6}, "that resistivity from the small cell, in r²SCAN": {"relaxed": 32.8, "with the host's atoms left on their sites": 32.2}, "the relaxed defect, in r²SCAN": {"nearest atoms' distances from it, Å (and those of their sites in the perfect crystal)": ["4 Ti at 2.72 (2.71)", "8 Al at 2.82 (2.87)"], "largest move of a host atom, Å": 0.06, "swelling of the crystal at a fixed number of sites, Å³, from the stress": -2.4, "Bader charge, e": -2.05, "host atoms' median Bader charges, e": {"Ti": 0.89}}, "search": {"starts": 1}, "doubts": ["Some of these results are doubtful; see the notes after them."], "notes_on_the_results": {"doubts": ["In r²SCAN it lies 0.6 eV above two separate defects, Ru on the Ti site and Ti on the Al site 2b, so it's probably only metastable against parting into those."]}}, {"defect": "Ru on the Al site 4d", "the added resistivity in the dilute limit, in µΩ·cm per at.%, as a mean over directions": {"r²SCAN": 45.9, "PBEsol": 46.1, "RPBE": 46.4, "LAK": 45.6}, "the methods' range, as % of their mean": 2, "that resistivity along each axis, in r²SCAN": {"a": 43.7, "c": 50.1}, "that resistivity from the small cell, in r²SCAN": {"relaxed": 45.4, "with the host's atoms left on their sites": 46.5}, "the relaxed defect, in r²SCAN": {"nearest atoms' distances from it, Å (and those of their sites in the perfect crystal)": ["4 Al at 2.68 (2.71)", "4 Al at 2.79 (2.87)", "4 Ti at 2.80 (2.87)"], "largest move of a host atom, Å": 0.1, "swelling of the crystal at a fixed number of sites, Å³, from the stress": -2.4, "Bader charge, e": -2.76, "host atoms' median Bader charges, e": {"Ti": 0.9}}, "search": {"starts": 1}}], "where it sits": {"about": "Each place's energy over the lowest one's, in eV, with any host atom that it replaces returned to the crystal. Vibrations are left out, and this doesn't say how much dissolves. The energies depend on the host's chemical potentials, and are given at the two outer bounds, where one of its own point defects costs nothing. A compound that forms a second phase first can stop an eV or more short of either. A functional is left out if those defects lack it, or if in it they would form by themselves. A place that is lowest at both bounds is lowest at any composition, and otherwise these don't settle it.", "at the bound that is rich in Al": {"on the Ti site": {"r²SCAN": 0.0, "PBEsol": 0.0, "RPBE": 0.0}, "on the Al site 2b": {"r²SCAN": 3.25, "PBEsol": 3.03, "RPBE": 2.91}, "on the Al site 4d": {"r²SCAN": 2.6, "PBEsol": 2.39, "RPBE": 2.31}}, "at the bound that is rich in Ti": {"on the Ti site": {"r²SCAN": 0.05, "PBEsol": 0.1, "RPBE": 0.09}, "on the Al site 2b": {"r²SCAN": 0.66, "PBEsol": 0.64, "RPBE": 0.6}, "on the Al site 4d": {"r²SCAN": 0.0, "PBEsol": 0.0, "RPBE": 0.0}}, "halfway between those": {"on the Ti site": {"r²SCAN": 0.0, "PBEsol": 0.0, "RPBE": 0.0}, "on the Al site 2b": {"r²SCAN": 1.93, "PBEsol": 1.78, "RPBE": 1.71}, "on the Al site 4d": {"r²SCAN": 1.28, "PBEsol": 1.15, "RPBE": 1.11}}}, "series": ["The resistivity of Ru in place of an atom in conductors for wiring", "The resistivity of foreign atoms on the Ti site of Al3Ti", "The resistivity of foreign atoms on the Al site 2b of Al3Ti", "The resistivity of foreign atoms on the Al site 4d of Al3Ti"], "structures, in r²SCAN": {"crystal": {"primitive vectors, Å": [[0.0, -3.8266, 0.0], [-3.8266, 0.0, 0.0], [1.9133, -1.9133, -4.2779]], "atoms, Å": ["Ti 0 0 0", "Al -1.9133 -1.9133 0", "Al -1.9133 -3.8266 -2.139", "Al 0 -1.9133 -2.139"], "supercell, in primitive vectors": [[2, -2, -4], [-3, -1, -2], [1, 3, -2]]}, "Ru on the Ti site": {"place in the crystal, Å": [0.0, 0.0, 0.0], "nearest atoms, from there": ["Ru 0 0 0", "Al -1.88 -1.88 0", "Al 1.88 1.88 0", "Al -1.88 1.88 0", "Al 1.88 -1.88 0", "Al -1.916 0 2.143", "Al 0 -1.916 -2.143", "Al 0 1.916 2.143", "Al 1.916 0 -2.143", "Al -1.916 0 -2.143", "Al 0 1.916 -2.143", "Al 0 -1.916 2.143", "Al 1.916 0 2.143", "Ti 0 -3.838 0", "Ti 0 3.838 0", "Ti 3.838 0 0", "Ti -3.838 0 0", "Al 0 0 4.284", "Al 0 0 -4.284"]}, "Ru on the Al site 2b": {"place in the crystal, Å": [-1.913, -1.913, 0.0], "nearest atoms, from there": ["Ru 0 0 0", "Ti 1.922 -1.922 0", "Ti -1.922 -1.922 0", "Ti 1.922 1.922 0", "Ti -1.922 1.922 0", "Al 0 -1.897 2.083", "Al -1.897 0 2.083", "Al 0 1.897 2.083", "Al 0 -1.897 -2.083", "Al 1.897 0 -2.083", "Al 0 1.897 -2.083", "Al 1.897 0 2.083", "Al -1.897 0 -2.083", "Al 0 -3.849 0", "Al 0 3.849 0", "Al 3.849 0 0", "Al -3.849 0 0", "Ti 0 0 4.274", "Ti 0 0 -4.274"]}, "Ru on the Al site 4d": {"place in the crystal, Å": [-1.913, -3.827, -2.139], "nearest atoms, from there": ["Ru 0 0 0", "Al 1.896 -1.896 0", "Al -1.896 -1.896 0", "Al 1.896 1.896 0", "Al -1.896 1.896 0", "Al 0 -1.912 2.034", "Al -1.912 0 -2.034", "Al 1.912 0 -2.034", "Al 0 1.912 2.034", "Ti 1.882 0 2.067", "Ti -1.882 0 2.067", "Ti 0 1.882 -2.067", "Ti 0 -1.882 -2.067", "Al 0 -3.876 0.013", "Al 0 3.876 0.013", "Al 3.876 0 -0.013", "Al -3.876 0 -0.013", "Al 0 0 4.264", "Al 0 0 -4.264", "Al -3.819 -1.913 2.117", "Al 3.819 -1.913 2.117", "Al 1.913 -3.819 -2.117", "Al -1.913 -3.819 -2.117", "Al -1.913 3.819 -2.117", "Al 3.819 1.913 2.117", "Al -3.819 1.913 2.117", "Al 1.913 3.819 -2.117"]}}, "run_times": ["r²SCAN relaxation of the perfect crystal in our DFT code (4 atoms): 9 s on 8 vCPUs (AMD EPYC).", "r²SCAN relaxations from several starts, without symmetry, in our DFT code, 3 runs (64 atoms): 239 to 816 s each on 16 vCPUs (AMD EPYC, AMD EPYC 9755, Intel Xeon).", "r²SCAN search for lower electronic states in our DFT code, 3 runs (64 atoms): 227 to 592 s each on 16 vCPUs (AMD EPYC, Intel Xeon).", "PBEsol stresses of the perfect crystal, for its volume, in our DFT code (4 atoms): 13 s on 8 vCPUs (AMD EPYC).", "PBEsol search for lower electronic states in our DFT code, 3 runs (64 atoms): 124 to 196 s each on 16 vCPUs (Intel Xeon, Intel Xeon 6975P-C).", "RPBE stresses of the perfect crystal, for its volume, in our DFT code (4 atoms): 13 s on 8 vCPUs (AMD EPYC).", "RPBE search for lower electronic states in our DFT code, 3 runs (64 atoms): 85 to 209 s each on 16 vCPUs (AMD EPYC).", "r²SCAN relaxation in our DFT code, 3 runs (256 atoms): 122 to 414 s each on 16 vCPUs (AMD EPYC, Intel Xeon).", "r²SCAN residual resistivity in our DFT code, 7 runs (64 to 256 atoms): 46 to 340 s each on 16 vCPUs (AMD EPYC, Intel Xeon).", "PBEsol residual resistivity in our DFT code, 3 runs (256 atoms): 268 to 677 s each on 16 vCPUs (AMD EPYC, Intel Xeon).", "RPBE residual resistivity in our DFT code, 2 runs (256 atoms): 234 to 446 s each on 16 vCPUs (AMD EPYC).", "LAK stresses of the perfect crystal, for its volume, in our DFT code (4 atoms): 37 s on 8 vCPUs (Intel Xeon).", "LAK residual resistivity in our DFT code, 2 runs (256 atoms): 394 to 752 s each on 16 vCPUs (AMD EPYC, Intel Xeon 6975P-C).", "r²SCAN single point on the perfect supercell in our DFT code, 2 runs (64 to 256 atoms): 8 to 66 s each on 16 vCPUs (AMD EPYC).", "PBEsol single point on the perfect supercell in our DFT code (256 atoms): 54 s on 16 vCPUs (AMD EPYC).", "RPBE single point on the perfect supercell in our DFT code (256 atoms): 39 s on 16 vCPUs (AMD EPYC).", "r²SCAN stresses of the perfect crystal, for its volume, in our DFT code (4 atoms): 23 s on 8 vCPUs (AMD EPYC).", "r²SCAN residual resistivity in our DFT code, in which at least one calculation stopped for want of memory, 2 runs: 458 to 937 s each on 16 vCPUs (AMD EPYC, Intel Xeon).", "r²SCAN residual resistivity in our DFT code, 2 runs (256 atoms): 29 to 39 s each on one H100.", "RPBE residual resistivity in our DFT code, in which at least one calculation stopped for want of memory: 248 s on 16 vCPUs (AMD EPYC).", "RPBE residual resistivity in our DFT code (256 atoms): 27 s on one H100.", "LAK residual resistivity in our DFT code, in which at least one calculation stopped for want of memory: 343 s on 16 vCPUs (Intel Xeon 6975P-C).", "LAK residual resistivity in our DFT code (256 atoms): 34 s on one H100."]}